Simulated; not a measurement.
{"formula": "MgBeSn2As4", "space_group": "I-4", "property": "Seebeck coefficient against doping and temperature", "of": {"carriers": "electrons"}, "method": {"name": "Boltzmann equation at a constant relaxation time, on HSE06's bands with spin–orbit coupling, as our own script fitted them to its levels and r²SCAN's", "program": "The DFT code and BoltzTraP2 26.3.1", "known_error": "In our tests on 16 doped crystals with gaps under 1 eV in r²SCAN, it missed 66 measured coefficients by 20 μV/K in the median, and nine in ten by under 70."}, "notes": ["Each mass is that of one parabolic band with as many electrons and the same conductivity or Seebeck coefficient.", "The values without an axis are for grains of all orientations side by side.", "While one sign of carrier conducts, the coefficient depends on how the relaxation time changes with energy, and not on its length. The second set of values has scattering in proportion to the density of states, which in doped crystals missed measurements by more, nearly always falling short, and sometimes had the wrong sign.", "Doping only moves the Fermi level in the static crystal's bands, which is crude at 10²¹ per cm³. Phonon drag and polarons are left out, and whether the crystal can be so doped or so heated isn't calculated.", "The remaining notes are on the crystal's structure and ground state.", "With spin–orbit coupling a gap in r²SCAN+rVV10 is usually too narrow, so it needn't be nearer the real one than the gap without."], "caution": "The crystal's structure or ground state is in some doubt; see the notes after the results.", "values": {"net_doping_per_cm3": [1e+18, 1e+19, 1e+20, 1e+21], "seebeck_coefficient_microvolt_per_K": {"300 K": [-377, -192, -65, -38], "600 K": [-482, -289, -129, -75], "900 K": [-559, -364, -192, -105]}, "seebeck_coefficient_with_scattering_by_density_of_states_microvolt_per_K": {"300 K": [-300, -133, -24, 9], "600 K": [-406, -215, -57, 14], "900 K": [-467, -272, -95, 4]}, "seebeck_coefficient_by_axis_microvolt_per_K": {"a": {"300 K": [-380, -195, -68, -40], "600 K": [-487, -294, -135, -77], "900 K": [-566, -371, -200, -108]}, "c": {"300 K": [-369, -185, -55, -19], "600 K": [-464, -271, -104, -50], "900 K": [-526, -331, -154, -81]}}, "conductivity_over_relaxation_time_1e18_per_ohm_m_s": {"300 K": [0.14, 1.3, 11, 55], "600 K": [0.12, 1.2, 9.8, 54], "900 K": [0.097, 0.96, 8.5, 53]}, "conductivity_over_relaxation_time_by_axis_1e18_per_ohm_m_s": {"a": {"300 K": [0.16, 1.6, 13, 75], "600 K": [0.14, 1.4, 12, 74], "900 K": [0.12, 1.2, 11, 71]}, "c": {"300 K": [0.095, 0.89, 6.3, 15], "600 K": [0.073, 0.7, 5.3, 16], "900 K": [0.054, 0.53, 4.2, 16]}}, "undoped_seebeck_coefficient_microvolt_per_K": {"600 K": -408, "900 K": -241}, "undoped_seebeck_coefficient_with_scattering_by_density_of_states_microvolt_per_K": {"600 K": -644, "900 K": -444}, "undoped_seebeck_coefficient_by_axis_microvolt_per_K": {"a": {"600 K": -480, "900 K": -313}, "c": {"600 K": -178, "900 K": 2}}, "undoped_conductivity_over_relaxation_time_1e18_per_ohm_m_s": {"600 K": 3.9e-05, "900 K": 0.0038}, "undoped_conductivity_over_relaxation_time_by_axis_1e18_per_ohm_m_s": {"a": {"600 K": 4.4e-05, "900 K": 0.0044}, "c": {"600 K": 2.8e-05, "900 K": 0.0026}}, "undoped_carriers_of_each_sign_per_cm3": {"600 K": 220000000000000.0, "900 K": 2.6e+16}, "fermi_level_above_the_conduction_band_bottom_eV": {"300 K": [-0.04, 0.03, 0.17, 0.44], "600 K": [-0.15, -0.03, 0.14, 0.43], "900 K": [-0.29, -0.11, 0.1, 0.4]}, "conductivity_mass_in_electron_masses": {"300 K": [0.2, 0.21, 0.26, 0.51], "600 K": [0.24, 0.24, 0.29, 0.52], "900 K": [0.29, 0.29, 0.33, 0.53]}, "seebeck_mass_in_electron_masses": {"300 K": [0.4, 0.42, 0.48, 1.3], "600 K": [0.46, 0.47, 0.53, 1.3], "900 K": [0.56, 0.56, 0.65, 1.3]}, "highest_power_factor_over_relaxation_time_1e10_W_per_m_K2_s": {"300 K": 7.9, "600 K": 30, "900 K": 59}, "doping_at_that_power_factor_per_cm3": {"300 K": 1e+21, "600 K": 1e+21, "900 K": 1e+21}, "seebeck_coefficient_at_that_power_factor_microvolt_per_K": {"300 K": -38, "600 K": -75, "900 K": -105}, "with_a_coefficient_of_at_least_100_microvolt_per_K": {"highest_power_factor_over_relaxation_time_1e10_W_per_m_K2_s": {"300 K": 5.4, "600 K": 17}, "doping_at_that_power_factor_per_cm3": {"300 K": 2e+19, "600 K": 2e+20}, "seebeck_coefficient_at_that_power_factor_microvolt_per_K": {"300 K": -133, "600 K": -100}}, "gap_of_these_bands_eV": 1.2}, "structure": {"cell": {"a": 5.787, "c": 11.729}, "sites": [["Mg", "2a", 0, 0, 0], ["Be", "2c", 0, 0.5, 0.25], ["Sn", "2b", 0, 0, 0.5], ["Sn", "2d", 0, 0.5, 0.75], ["As", "8g", 0.2217, 0.273, 0.1341]], "relaxed_in": "r²SCAN+rVV10", "starting_structure": "a calculated one from the Open Quantum Materials Database"}, "ground_state": {"method": "r²SCAN+rVV10", "program": "dft", "energy_above_hull_meV_per_atom": 23, "magnetic_order": "none"}, "notes_on_the_results": {"notes": ["The bands are r²SCAN's, corrected by a fit to HSE06's own levels at 51 k-points. Near the edges the fit misses a point that is left out of it by about 2 meV, on average.", "The bands have a gap of 1.20 eV, against a gap of 0.84 eV in r²SCAN with spin–orbit coupling.", "Within 0.3 eV of their bottom, the conduction bands have minima at Γ (one valley) and at the zone-boundary point k = (0.5, 0.5, 0) (2 valleys, 0.01 eV higher). Here k is in the reciprocal axes of the conventional cell. Valleys with a barrier of under 15 meV between them count as one. Where two bands cross, the interpolation can make the crossing look like a valley.", "The sums count the calculated bands' states within 1.2 eV of the band edges, with BoltzTraP2's limit on the Fermi function's argument (fd._FD_XMAX) set to 60. For the second set, our script finds the mean squared velocity at each energy in bins of 0.005 meV, on up to eight randomly shifted k-meshes.", "BoltzTraP2 interpolated the bands from 300 k-points that symmetry leaves distinct, and misses further points near the edges by about 1 meV. As a check, the sums were repeated with those further points in the interpolation, with other random shifts. That changes the given tables of Seebeck coefficients and conductivities by 1% or less, with a coefficient's size taken as at least 86 μV/K and at most 500.", "The undoped values hang on the gap, and the coefficient above all on the assumption that electrons and holes have the same relaxation time. At 600 and 900 K they hold only for a perfect crystal, since a real one's defects can outnumber so few carriers. At 300 K so few carriers cross the gap that they aren't given.", "The highest power factor is sought among the dopings of 10¹⁷ to 10²¹ per cm³ that give the coefficient the carriers' own sign, and leave the Fermi level within 0.5 eV of the gap. At 300, 600 and 900 K it is still rising at one of those limits. At 300 and 600 K its coefficient is under 100 μV/K in size, so the carriers' own conduction of heat would leave a poor thermoelectric.", "The remaining notes are on the crystal's structure and ground state.", "At its size, the gap in r²SCAN+rVV10 is typically 20 to 40% too narrow, by our tests, and can be under half the real one."]}, "run_times": {"this_property": ["r²SCAN single point, 2 runs (8 atoms): 7 s (200 k-points) and 8 s (4×4×4 k-mesh) on 4 vCPUs.", "r²SCAN single point with band energies, 2 runs (8 atoms, 128 k-points): 10 s (bands at 8 k-points) and 16 s (bands at 97 k-points) on 4 vCPUs.", "r²SCAN+SOC single point with band energies, 7 runs (8 atoms, 5×5×5 k-mesh): from 9 s (bands at 20 k-points) to 94 s (bands at 134 k-points) on 16 vCPUs, summing to 3.0 min.", "Gaussian-process model of a hybrid's correction to the bands, 3 runs: 2 s each on 4 vCPUs (Intel Xeon), summing to 6 s.", "HSE06+SOC single point with band energies, 2 runs (8 atoms, 16 k-points, light settings): 1.9 min (bands at 20 k-points) and 2.5 min (bands at 26 k-points) on 16 vCPUs (AMD EPYC).", "BoltzTraP2, band interpolation and Boltzmann transport, 2 runs (8 atoms, 14 bands): 49 s (300 irreducible k-points) and 49 s (336 irreducible k-points) on 4 vCPUs (AMD EPYC).", "BoltzTraP2, band interpolation and search for valleys (8 atoms, 14 bands, 300 irreducible k-points): 12 s on 4 vCPUs (Intel Xeon).", "Together these used 2.1 vCPU-hours."]}}